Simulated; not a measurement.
{"formula": "Mg3Sb2", "space_group": "P-3m1", "property": "relaxed structure and ground state", "method": {"name": "B3LYP", "program": "dft", "in_general": "The crystal is relaxed with density functional theory in a plane-wave PAW code, using B3LYP, a hybrid functional that was fitted to molecules, with a fifth of exact exchange, with spin. DFT starts from a learned potential's guess (PET-MAD or PET-OMat) where that lies near the starting structure, and from the starting structure too where the guess goes far. A few collinear magnetic orders are tried wherever a moment survives, and the relaxation keeps the starting symmetry unless such an order lowers it. All this is at 0 K, for perfectly ordered crystals, without zero-point energy, spin–orbit coupling, a Hubbard U or long-range dispersion forces. Here r²SCAN relaxes each crystal first and searches its magnetic orders. B3LYP then relaxes it again on a coarser k-mesh, and its energy is corrected to the usual mesh by the change that r²SCAN shows between the two. In HSE06, where we tested it, that leaves an error of about 2 meV per atom in an insulator, and up to 20 in a metal. Where both functionals give a crystal no moments and a gap of over 0.15 eV, and r²SCAN shows that the coarser mesh displaces its structure, that is corrected in the same way."}, "structure": {"cell": {"a": 4.607, "c": 7.339}, "sites": [["Mg", "1a", 0, 0, 0], ["Mg", "2d", "1/3", "2/3", 0.3658], ["Sb", "2d", "1/3", "2/3", 0.768]], "relaxed_in": "B3LYP", "starting_structure": "a measured one from the Crystallography Open Database", "before_relaxation": {"space_group": "P-3m1", "cell": {"a": 4.573, "c": 7.229}, "sites": [["Mg", "1a", 0, 0, 0], ["Mg", "2d", "1/3", "2/3", 0.37], ["Sb", "2d", "1/3", "2/3", 0.765]]}}, "values": {"volume_Å3_per_atom": 26.98, "density_g_per_cm3": 3.89, "band_gap_eV": 1.01, "least_direct_gap_eV": 2.05, "magnetic_order": "none"}, "measured": ["Measured at an unlisted temperature: a = 4.573 Å and c = 7.229 Å (Zeitschrift für Physikalische Chemie, Abteilung B: Chemie der Elementarprozesse, Aufbau der Materie 21, 138, 1933; COD 1539534). Cells that old were often given in kX units, and so may be 0.2% too short. The relaxed volume is 3.0% larger. In the measured cell, the relaxed fractional coordinates put every atom within 0.03 Å of its measured place."], "notes_on_the_results": {"notes": ["Relaxed Mg₃Sb₂: space group P-3m1, 5 atoms in the primitive cell, 26.98 Å³ per atom, 3.89 g/cm³", "Neighbours: Mg1 has 6 Sb at 3.16 Å [octahedron, angles 86 to 94°]. Mg2 has 4 Sb (3 at 2.84 and 1 at 2.95 Å) and 3 Mg at 3.31 Å. Sb has 7 Mg (3 at 2.84, 1 at 2.95 and 3 at 3.16 Å).", "Elemental Sb couldn't be calculated in B3LYP, so there is no formation energy.", "Magnetism: no moments.", "r²SCAN had relaxed the crystal to 26.18 Å³ per atom.", "Band gap (B3LYP): 1.01 eV, indirect, from Γ to a point near k = (0.43, 0, 0.35). The least direct gap is 2.05 eV, at Γ. On this structure r²SCAN's gap is 0.60 eV, and its least direct gap is 1.69 eV. Here k is in the reciprocal axes of the conventional cell."]}, "run_times": {"this_calculation": ["r²SCAN single point, 4 runs (5 atoms): from 2 s (75 k-points) to 8 s (100 k-points, spin-polarised) on 4 vCPUs (AMD EPYC), summing to 17 s.", "r²SCAN relaxation (5 atoms, 196 k-points, 5 steps): 11 s on 4 vCPUs (AMD EPYC).", "B3LYP relaxation (5 atoms, 75 k-points, 4 steps): 41 s on 16 vCPUs (AMD EPYC).", "r²SCAN single point with band energies, 3 runs (5 atoms, 240 k-points): from 3 s (bands at 12 k-points) to 6 s (bands at 118 k-points) on 4 vCPUs (AMD EPYC), summing to 13 s.", "B3LYP single point (5 atoms, 144 k-points): 11 s on 16 vCPUs (AMD EPYC).", "B3LYP single point with band energies (5 atoms, 144 k-points, bands at 2 k-points): 18 s on 16 vCPUs (AMD EPYC).", "Together these used 21 vCPU-minutes."]}}